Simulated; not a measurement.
{"formula": "Fe2AuAl", "space_group": "I4/mmm", "property": "magnetic moments under pressure", "method": {"name": "r²SCAN, from cells of slightly less and more volume with the shape and atoms relaxed, at 0 K", "program": "dft", "known_error": "In our tests of r²SCAN on three strongly magnetic metals, the net moment's fall with pressure was within 12% of the measured one in two of them, but three times too small in YFe₂, and in 29 crystals whose d ln m/d ln V was 1 or more, another meta-GGA found no magnetic order in half, and typically differed by a factor of two in the rest."}, "notes": ["The values leave out spin–orbit coupling.", "The remaining notes are on the crystal's structure and ground state.", "r²SCAN puts the magnetic metals Cr, Fe and Co too low in energy beside many of their compounds, so one that has been made can seem unstable, most of all where that element is among its competing phases.", "r²SCAN can give a metal moments that are too large, or that the real one lacks, and can choose the wrong order."], "values": {"log_moment_slope_with_log_volume": 0.57, "hydrostatic_bulk_modulus_GPa": 152}, "structure": {"cell": {"a": 3.666, "c": 8.233}, "sites": [["Fe", "4d", 0, 0.5, 0.25], ["Au", "2a", 0, 0, 0], ["Al", "2b", 0, 0, 0.5]], "relaxed_in": "r²SCAN", "starting_structure": "a calculated one from the Alexandria database"}, "ground_state": {"method": "r²SCAN", "program": "dft", "energy_above_hull_meV_per_atom": 54, "magnetic_order": "ferromagnetic"}, "notes_on_the_results": {"notes": ["With 2% less and more volume (steps of 0.02 in ln V), and the shape and atoms relaxed, in the same magnetic order, the pressure changes by +3.19 and −2.91 GPa, which is a bulk modulus of 152 GPa. Each 1% of volume changes a by 0.29% and c by 0.43%.", "The integral of the spin density's size, which is 1.60 μB per atom, changes by −1.16% when squeezed and by +1.11% when stretched, so d ln m/d ln V is 0.57. The net moment changes by −0.054 and +0.052 μB per formula unit."]}, "run_times": {"this_property": ["r²SCAN relaxation in a fixed cell, 7 runs (4 atoms, 3,888 k-points, spin-polarised, 1 step): 7 to 20 s each on 16 vCPUs, summing to 1.7 min."]}}